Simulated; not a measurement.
{"formula": "Sr5Mg4In4", "space_group": "I4/m", "property": "relaxed structure and formation energy", "method": {"name": "r²SCAN", "program": "dft", "known_error": "On alloys and other crystals with few anions or none in our tests, it missed measured formation enthalpies by 0.05 eV per atom and volumes by 1.5% on average. Its competing phases and elements may have used any of our builds. Put on one zero, their energies agreed within 0.13 meV per atom in nine of ten, but about one magnetic run in fifty ended in another state."}, "notes": ["A learned potential took the relaxation's first steps, and DFT finished it. No distortion of lower symmetry was looked for, except any that an order of spins or orbitals brings, so the crystal may be unstable against one.", "The hull is built from a list of measured and predicted phases of these elements, in the same method. Most of those were relaxed by a learned potential and then loosely by DFT, which in a few left the potential's cell as it was.", "The states at the Fermi level are averaged over about 0.1 eV.", "A label such as Sr1 counts that element's sites, in the structure's order.", "The formation energy is relative to fcc Sr (ferromagnetic in r²SCAN, unlike the real metal; the moments lower that metal by about 8 meV per Sr atom), hcp Mg and tetragonal In.", "Our list of phases has no other structure of this formula, so none was compared."], "caution": "Some of these results are doubtful; see the notes after them.", "structure": {"cell": {"a": 13.101, "c": 4.889}, "sites": [["Sr", "2a", 0, 0, 0], ["Sr", "8h", 0.295, 0.3638, 0], ["Mg", "8h", 0.1039, 0.568, 0], ["In", "8h", 0.0502, 0.2637, 0]], "relaxed_in": "r²SCAN", "before_relaxation": {"source": "a calculated one from the Alexandria database", "space_group": "I4/m", "cell": {"a": 13.219, "c": 4.852}, "sites": [["Sr", "2a", 0, 0, 0], ["Sr", "8h", 0.2939, 0.3639, 0], ["Mg", "8h", 0.1024, 0.5702, 0], ["In", "8h", 0.0512, 0.261, 0]]}}, "values": {"formation_energy_eV_per_atom": -0.369, "energy_above_hull_meV_per_atom": 37, "cohesive_energy_eV_per_atom": 2.32, "band_gap_eV": 0.0, "states_at_fermi_level_per_eV_per_atom": 0.67, "unenhanced_sommerfeld_coefficient_mJ_per_K2_per_mol_of_atoms": 1.58, "density_g_per_cm3": 3.94, "volume_Å3_per_atom": 32.27, "magnetic_order": "ferrimagnetic", "kind_of_order_is_decided_in_this_method": true, "net_moment_μB_per_formula_unit": 0.04, "dimensions_of_bonding": 3, "is_polar": false, "nearest_neighbours_Å": {"Mg–In": 2.99, "Sr–In": 3.46}, "neighbours": {"Sr1": "4 In at 3.52 Å and 8 Sr at 4.05 Å [distorted cuboctahedron]", "Sr2": "5 In (1 at 3.46, 2 at 3.54 and 2 at 3.59 Å), 4 Mg (1 at 3.66, 1 at 3.85 and 2 at 3.87 Å) and 4 Sr (2 at 4.03 and 2 at 4.05 Å)", "Mg": "3 In (1 at 2.99 and 2 at 3.01 Å), 5 Mg (1 at 3.25 and 4 at 3.36 Å) and 4 Sr (1 at 3.66, 1 at 3.85 and 2 at 3.87 Å)", "In": "3 Mg (1 at 2.99 and 2 at 3.01 Å) and 6 Sr at 3.46 to 3.59 Å"}, "lowest_mixture_of_other_formulas": [{"formula": "SrMgIn", "space_group": "P4/nmm", "share_of_atoms": 0.692, "formation_energy_eV_per_atom": -0.428, "structure_is_by_analogy": true}, {"formula": "Sr2MgIn", "space_group": "Cmcm", "share_of_atoms": 0.308, "formation_energy_eV_per_atom": -0.357, "structure_is_by_analogy": true}], "energy_above_that_mixture_meV_per_atom": 37}, "notes_on_the_results": {"notes": ["The relaxed crystal is itself among the listed phases, one from Alexandria.", "DFT often gives a metal weak moments that the real one lacks, so this one's may not be real."]}, "run_times": {"relaxation_and_ground_state": ["The learned potential PET-MAD, first guess at the structure, which DFT may not use (13 atoms): 17 s on 4 vCPUs (AMD EPYC).", "r²SCAN single point, 4 runs (13 atoms): from 12 s (81 k-points, light settings) to 34 s (81 k-points, spin-polarised, light settings) on 4 vCPUs (AMD EPYC), summing to 94 s.", "r²SCAN single point, 2 runs (13 atoms, 320 k-points): 14 s and 31 s (spin-polarised) on 16 vCPUs (AMD EPYC).", "r²SCAN relaxation, 2 runs (13 atoms): 20 s (320 k-points, 4 steps) and 30 s (96 k-points, spin-polarised, 5 steps) on 16 vCPUs (AMD EPYC).", "r²SCAN single point with band energies (13 atoms, 320 k-points, bands at 101 k-points, spin-polarised): 37 s on 16 vCPUs (AMD EPYC).", "Together these used 43 vCPU-minutes."]}}